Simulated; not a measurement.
{"guest": "W", "face": "C54-TiSi₂(131)", "about": "W in place of Ti, from the face inwards. That bears on whether it gathers at the face of a growing film of TiSi2, or is buried in it. The face was cut from the crystal with a = 4.81, b = 8.27, c = 8.54 Å, with Si and Ti outermost.", "method": "Plane-wave PAW DFT in VASP 6.6.1, with its usual datasets at 450 eV. rev-vdW-DF2 made the structures, from the proposals of the learned potential PET-MAD. RPBE, BEEF-vdW and r²SCAN+rVV10 are single points on those, with all lengths scaled to each one's own lattice. The face is an ideal one, in a small cell with no other defect, and energies are electronic unless they say otherwise. The slab is Ti20Si40, 9.8 Å thick with its lowest 18 atoms held, in a cell of 0.74 nm² by 23.3 Å. Its k-mesh is 3×2 shifted for structures and 4×4 shifted for energies, which are extrapolated from a Gaussian smearing of 0.2 eV, and have a dipole correction. The slab's runs have no spin, and each state was tested for a magnet from one start in rev-vdW-DF2. Against rev-vdW-DF2's, lengths are +0.7% in RPBE, -0.1% in BEEF-vdW, -0.4% in r²SCAN+rVV10. The guest is counted from solid W, and the atom that it replaces from solid Ti, which needn't be in equilibrium with this compound.", "search": "One Ti atom was replaced in each of 4 of its planes. At each site, PET-MAD relaxed 32 starts up to 1.5 Å off the site, and DFT the lowest one or two that stayed within 2.4 Å of it and left the other atoms on theirs. Any structure in which whole planes of the film had slid was set aside, even if lower, since these values are for the unfaulted film. The guest may be lower between the atoms, on top of the face, or where a neighbour has filled the site, none of which is sought here, and nor is any barrier.", "known_errors": ["Our check against measurements, mostly quoted ones, had only lone atoms in pure metals, with no halogen and only two on a lattice site. It added the interstitials' zero-point energies. For the deepest H's energy against the enthalpy of solution in the bulk, in 14 cases (H), rev-vdW-DF2 was off by a mean 0.11 eV (24% of their mean size), and by 21% in the changes between them, which met our mark. The first figure is 42% in RPBE, 52% in BEEF-vdW and 23% in r²SCAN+rVV10. For the face's state against the deepest, beside the enthalpy of segregation, in 15 cases (C, S, Si and H), rev-vdW-DF2 was off by a mean 0.29 eV (23% of their mean size), and by 56% in the changes between them, which missed our mark. The first figure is 25% in RPBE, 25% in BEEF-vdW and 30% in r²SCAN+rVV10. Those on a lattice site were off by 0.70 eV (50%) and 0.75 eV (79%), against measurements that we had marked beforehand as weak.", "In random samples, the differences between a case's states and tops moved by a mean 0.01 eV (1% of their mean size) and at most 0.10 eV, in 174 cases, with two more k-points each way in rev-vdW-DF2. Lone atoms' formation energies then moved by a mean 0.01 eV (1% of their mean size) and at most 0.14 eV, in 171 cases. The Bader charges' grid wasn't tested.", "Our DFT code, a second code with its own datasets, differed on the energies between states and tops by a mean 0.02 eV (1% of their mean size) and at most 0.14 eV, in 122 cases, and in r²SCAN+rVV10 by a mean 0.02 eV (1% of their mean size) and at most 0.15 eV, in 122 cases. It didn't repeat the formation energies.", "On lattice sites, a larger slab moved those differences in rev-vdW-DF2 by a mean 0.11 eV (13% of their mean size) and at most 0.53 eV, in 18 cases, and the formation energies by a mean 0.09 eV (5% of their mean size) and at most 0.59 eV, in 20 cases.", "Between the atoms, a larger slab moved those differences in rev-vdW-DF2 by a mean 0.08 eV (4% of their mean size) and at most 0.37 eV, in 9 cases, and the formation energies by a mean 0.05 eV (4% of their mean size) and at most 0.20 eV, in 9 cases.", "With three times the starts, on the same potential, 1 of 119 states and 1 of 15 tops were new or over 0.05 eV lower."], "sites": [{"site_under_the_outermost_atoms_Å": 0.0, "the_guest_lies": "in the site", "formation_energy_eV": {"rev-vdW-DF2": 1.24, "RPBE": 1.13, "BEEF-vdW": 1.22, "r²SCAN+rVV10": 1.32, "range": "0.19 eV, 15% of their mean size", "signs": "agree"}, "energy_over_that_at_4.6_Å_eV": {"rev-vdW-DF2": 0.61, "RPBE": 0.59, "BEEF-vdW": 0.68, "r²SCAN+rVV10": 0.71, "range": "0.12 eV, 19% of their mean size", "signs": "agree"}, "in_rev-vdW-DF2": {"move_off_the_site_Å": 0.29, "height_over_the_clean_face's_outermost_atoms_Å": -0.34, "nearest_neighbours_Å": {"Si": [2.49, 2.51, 2.52, 2.55, 2.59, 2.67, 2.69], "Ti": [2.82, 3.17]}, "bader_charge_e": 0.01, "largest_move_of_a_film_atom_Å": 0.16, "it_and_its_neighbours_Å": "W 0.00 0.00 -0.34; Si -1.46 -2.02 -0.47; Si 1.46 -2.04 -0.50; Si 0.59 2.44 -0.57; Si 1.47 0.68 -2.30; Si -1.41 0.69 -2.39; Si 2.65 0.07 -0.02; Si -2.67 0.05 0.01; Ti 0.04 -1.36 -2.80; Ti -2.05 2.40 -0.63"}}, {"site_under_the_outermost_atoms_Å": 0.6, "the_guest_lies": "in the site", "formation_energy_eV": {"rev-vdW-DF2": 0.61, "RPBE": 0.51, "BEEF-vdW": 0.55, "r²SCAN+rVV10": 0.59, "range": "0.10 eV, 18% of their mean size", "signs": "agree"}, "energy_over_that_at_4.6_Å_eV": {"rev-vdW-DF2": -0.02, "RPBE": -0.04, "BEEF-vdW": 0.01, "r²SCAN+rVV10": -0.02, "range": "0.05 eV, of values near zero", "signs": "too near zero to tell"}, "in_rev-vdW-DF2": {"move_off_the_site_Å": 0.13, "height_over_the_clean_face's_outermost_atoms_Å": -0.74, "nearest_neighbours_Å": {"Si": [2.51, 2.51, 2.57, 2.59, 2.61, 2.64, 2.64, 2.69], "Ti": [3.11, 3.14, 3.18]}, "bader_charge_e": 0.03, "largest_move_of_a_film_atom_Å": 0.08, "it_and_its_neighbours_Å": "W 0.00 0.00 -0.74; Si 0.65 -1.75 -2.41; Si -0.80 -2.25 0.02; Si 1.36 2.05 0.01; Si -1.42 2.04 -0.03; Si 1.43 0.61 -2.84; Si -1.38 0.65 -2.90; Si 2.64 0.01 -0.54; Si -2.68 -0.02 -0.52; Ti 0.00 2.69 -2.29; Ti -2.09 -1.73 -2.33; Ti 1.99 -2.38 -0.07"}}, {"site_under_the_outermost_atoms_Å": 2.8, "the_guest_lies": "in the site", "formation_energy_eV": {"rev-vdW-DF2": 0.69, "RPBE": 0.59, "BEEF-vdW": 0.59, "r²SCAN+rVV10": 0.68, "range": "0.10 eV, 16% of their mean size", "signs": "agree"}, "energy_over_that_at_4.6_Å_eV": {"rev-vdW-DF2": 0.06, "RPBE": 0.05, "BEEF-vdW": 0.05, "r²SCAN+rVV10": 0.07, "range": "0.02 eV, of values near zero", "signs": "agree"}, "in_rev-vdW-DF2": {"move_off_the_site_Å": 0.04, "height_over_the_clean_face's_outermost_atoms_Å": -2.86, "nearest_neighbours_Å": {"Si": [2.56, 2.57, 2.57, 2.58, 2.76, 2.76, 2.76, 2.77, 2.78, 2.78], "Ti": [3.13, 3.18, 3.2, 3.22]}, "bader_charge_e": 0.09, "largest_move_of_a_film_atom_Å": 0.05, "it_and_its_neighbours_Å": "W 0.00 0.00 -2.86; Si -1.45 2.05 -2.35; Si 0.67 -1.72 -4.65; Si 1.44 2.03 -2.20; Si -0.65 -2.40 -2.19; Si 1.40 0.64 -5.15; Si 2.76 0.01 -2.90; Si -2.76 -0.03 -2.83; Si 1.41 -0.62 -0.56; Si -1.50 -0.60 -0.60; Si -1.39 0.64 -5.19; Ti -0.06 1.41 -0.07; Ti 2.06 -2.36 -2.31; Ti 0.00 2.69 -4.59; Ti -2.08 -1.73 -4.60"}}, {"site_under_the_outermost_atoms_Å": 4.6, "the_guest_lies": "in the site", "formation_energy_eV": {"rev-vdW-DF2": 0.63, "RPBE": 0.54, "BEEF-vdW": 0.54, "r²SCAN+rVV10": 0.61, "range": "0.09 eV, 16% of their mean size", "signs": "agree"}, "in_rev-vdW-DF2": {"move_off_the_site_Å": 0.01, "height_over_the_clean_face's_outermost_atoms_Å": -4.6, "nearest_neighbours_Å": {"Si": [2.55, 2.56, 2.56, 2.57, 2.75, 2.75, 2.76, 2.79, 2.8, 2.83], "Ti": [3.18, 3.2]}, "bader_charge_e": 0.08, "largest_move_of_a_film_atom_Å": 0.05, "it_and_its_neighbours_Å": "W 0.00 0.00 -4.60; Si 0.70 2.38 -5.21; Si -1.41 -2.05 -5.20; Si 1.43 -2.06 -5.12; Si -0.65 1.69 -2.78; Si -1.43 -0.66 -2.34; Si -2.75 0.01 -4.58; Si 2.76 0.02 -4.61; Si 1.42 0.64 -6.91; Si -1.39 0.66 -6.94; Si 1.42 -0.67 -2.24; Ti 0.02 -1.40 -7.45; Ti -2.06 2.38 -5.17"}}], "run_times": ["rev-vdW-DF2 single points on a crystal at several volumes in VASP, 3 runs (1 to 6 atoms): 403 to 784 s each on 16 vCPUs (AMD EPYC).", "RPBE single points on a crystal at several volumes in VASP, 3 runs (1 to 6 atoms): 21 to 281 s each on 16 vCPUs (AMD EPYC).", "BEEF-vdW single points on a crystal at several volumes in VASP, 3 runs (1 to 6 atoms): 228 to 917 s each on 16 vCPUs (AMD EPYC, Intel Xeon).", "r²SCAN+rVV10 single points on a crystal at several volumes in VASP, 3 runs (1 to 6 atoms): 94 to 1,004 s each on 16 vCPUs (AMD EPYC).", "a search with the learned potential PET-MAD, 5 runs (60 atoms): 34 to 62 s each on 16 vCPUs (AMD EPYC, Intel Xeon).", "rev-vdW-DF2 relaxation of a slab in VASP, with the learned potential PET-MAD choosing the steps, 6 runs (60 atoms): 481 to 1,246 s each on 16 vCPUs (AMD EPYC, Intel Xeon).", "rev-vdW-DF2 single point on a slab in VASP, with Bader's charges by critic2, 5 runs (60 atoms): 597 to 2,801 s each on 16 vCPUs (AMD EPYC, Intel Xeon).", "RPBE, BEEF-vdW and r²SCAN+rVV10 single points on a slab in VASP, 5 runs (60 atoms): 2,307 to 6,423 s each on 16 vCPUs (AMD EPYC).", "rev-vdW-DF2 test for spin in VASP, 5 runs (60 atoms): 1,130 to 2,092 s each on 16 vCPUs (AMD EPYC, Intel Xeon)."]}